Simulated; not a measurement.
{"formula": "SrRuO3", "space_group": "Cm", "property": "lattice thermal conductivity", "of": {"temperature_K": 300}, "method": {"name": "harmonic phonons by finite displacements in r²SCAN", "program": "Our DFT code for the forces and phonopy 4.13 for the interpolation, with our own scripts for the force constants and sums", "known_error": "In our tests of r²SCAN, 11 of 136 crystals with a measured structure had an imaginary mode, and in 7 crystals whose lowest mode was at 20i to 73i cm⁻¹, VASP's lay within 9 cm⁻¹ of it."}, "notes": ["Wavevectors q are in the reciprocal axes of the conventional cell.", "The remaining notes are on the crystal's structure and ground state.", "r²SCAN can choose the wrong magnetic order, or give one to a crystal that really has none."], "caution": "Some of these results are doubtful; see the notes after them.", "structure": {"cell": {"a": 9.698, "b": 5.607, "c": 7.668, "beta": 113.41}, "sites": [["Sr", "2a", 0, 0, 0], ["Sr", "2a", 0.1979, 0, 0.6389], ["Sr", "2a", 0.42, 0, 0.2804], ["Ru", "2a", 0.5797, 0, 0.7977], ["Ru", "2a", 0.7222, 0, 0.1471], ["Ru", "2a", 0.8164, 0, 0.4994], ["O", "2a", 0.5025, 0, 0.004], ["O", "2a", 0.6497, 0, 0.5942], ["O", "2a", 0.9411, 0, 0.3426], ["O", "4b", 0.1999, 0.2475, 0.3148], ["O", "4b", 0.2358, 0.2629, 0.9587], ["O", "4b", 0.4316, 0.2573, 0.6811]], "relaxed_in": "r²SCAN", "starting_structure": "a calculated one from the Open Quantum Materials Database"}, "values": {"conductivity_W_per_m_K": null}, "ground_state": {"method": "r²SCAN", "program": "our DFT code", "energy_above_hull_meV_per_atom": 51, "magnetic_order": "antiferromagnetic"}, "notes_on_the_results": {"notes": ["No conductivity was calculated, since the Boltzmann equation needs every phonon to be real.", "With so small a gap the electrons are smeared by 0.15 eV, as a metal's are, which can put some of them across it.", "There are imaginary modes at 1 of the 6 wavevectors that were calculated. The lowest calculated mode is 40i cm⁻¹ at q = (0, 0, 1/2). It has 63% of its kinetic energy on O, 19% on Sr and 18% on Ru. O moves furthest. So the crystal would distort at 0 K, unless zero-point motion prevents it. Heat can make such a structure stable, which harmonic phonons can't show.", "The remaining notes are on the crystal's structure and ground state.", "The crystal's relaxation began in space group R-3m with 15 atoms in the primitive cell, and didn't keep that symmetry.", "The crystal lies 51 meV per atom above another structure of this formula, one from the Materials Project in space group Pnma.", "Against the structure on which the magnetic orders were first compared, the lowest one's relaxation strains the crystal by up to 2.0% and shifts atoms by up to 0.52 Å.", "Without a U, the gap in r²SCAN of a compound with moments on an open d shell can be several times too narrow.", "The ground state leaves out spin–orbit coupling, which is strong on Ru, and can change or remove the moments, and with them the order and any gap."]}, "run_times": {"this_property": ["Our DFT code, r²SCAN single point, 285 runs (spin-polarised): from 67 s (30 atoms, 120 k-points) to 11 min (60 atoms, 144 k-points) on 16 vCPUs (AMD EPYC), summing to 19 h.", "phonopy, phonon spectrum and thermal properties from given force constants (15 atoms): 2 s on 4 vCPUs (AMD EPYC).", "phonopy, phonon density of states from given force constants (15 atoms): 2 s on 4 vCPUs (AMD EPYC).", "Together these used 305 vCPU-hours."]}}